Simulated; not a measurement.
{"formula": "PtSb2", "space_group": "Pa-3", "property": "relaxed structure and ground state", "method": {"name": "vdW-DF2", "program": "VASP 6.6.1", "in_general": "The crystal is relaxed with density functional theory in VASP, a plane-wave PAW code, using vdW-DF2, a nonlocal van der Waals functional, with spin. DFT starts from a learned potential's guess (PET-MAD or PET-OMat) where that lies near the starting structure, and from the starting structure too where the guess goes far. A few collinear magnetic orders are tried wherever a moment survives, and the relaxation keeps the starting symmetry unless such an order lowers it. All this is at 0 K, for perfectly ordered crystals, without zero-point energy, spin–orbit coupling or a Hubbard U. VASP gives the energies, forces and stresses, and our own optimiser moves the atoms and the cell, with the stress corrected for the finite cutoff."}, "values": {"volume_Å3_per_atom": 26.38, "density_g_per_cm3": 9.2, "formation_energy_eV_per_atom": -0.336, "band_gap_eV": 0.0, "magnetic_order": "none"}, "structure": {"cell": {"a": 6.815}, "sites": [["Pt", "4a", 0, 0, 0], ["Sb", "8c", 0.376, 0.376, 0.376]], "relaxed_in": "vdW-DF2", "starting_structure": "a measured one from the Crystallography Open Database", "before_relaxation": {"space_group": "Pa-3", "cell": {"a": 6.442}, "sites": [["Pt", "4a", 0, 0, 0], ["Sb", "8c", 0.3753, 0.3753, 0.3753]]}}, "measured": ["Measured at an unlisted temperature: a = 6.442 Å (Zeitschrift für anorganische und allgemeine Chemie, 1994; COD 9012348). The relaxed volume is 18.4% larger. In the measured cell, the relaxed fractional coordinates put every atom within 0.01 Å of its measured place."], "notes_on_the_results": {"notes": ["Relaxed PtSb₂: space group Pa-3, 12 atoms in the primitive cell, 26.38 Å³ per atom, 9.20 g/cm³", "Neighbours: Pt has 6 Sb at 2.83 Å [octahedron, angles 85 to 95°]. Sb has 3 Pt at 2.83 Å and 1 Sb at 2.93 Å.", "Formation energy: −0.336 eV per atom, from fcc Pt (space group Fm-3m) and rhombohedral Sb (space group R-3m).", "Magnetism: no moments. No lower state came from starting with parallel spins.", "Band gap (vdW-DF2): none, as the valence and conduction bands overlap, by at least 0.50 eV. The density of states at the Fermi level, averaged over about 0.1 eV, is 0.26 per eV per atom."]}, "run_times": {"this_calculation": ["VASP, vdW-DF2 single point, 4 runs (12 atoms): from 1.7 min (5×5×5 k-mesh, light settings) to 2.6 min (3×3×3 k-mesh, spin-polarised, light settings) on 16 vCPUs, summing to 9.1 min.", "The learned potential PET-OMat, finite-difference Hessian to precondition DFT's relaxation (12 atoms): 8 s on 4 vCPUs (AMD EPYC).", "VASP, vdW-DF2 relaxation (12 atoms, 5×5×5 k-mesh, 4 steps): 4.7 min on 16 vCPUs (AMD EPYC).", "VASP, vdW-DF2 single point with band energies (12 atoms, 128 k-points, bands at 201 k-points): 15 min on 16 vCPUs (AMD EPYC).", "Together these used 7.7 vCPU-hours."]}}